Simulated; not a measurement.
{"formula": "AmB4O8", "space_group": "C2/c", "property": "orbital make-up of the electronic states", "method": {"name": "r²SCAN, with Löwdin's projections of the states", "program": "our DFT code", "known_error": "In our tests on 61 crystals, our DFT code and VASP agreed within 0.05 eV on a centre and 1 point on a share nine times in ten, but another choice of orbitals often changes a share by 10 to 60% of itself, and typically moves a centre by 0.1 eV, or by 0.3 for an early metal's d and 0.7 for a metal's p."}, "notes": ["Our DFT code projects the states on free atoms' orbitals, made orthogonal by Löwdin's method, and our own script averages over energy, so counts and shares are approximate.", "A shell's centre is the mean energy of the middle 80% of its filled states, over all its element's atoms, and its marks are the means around their 10% and 90% points. Its count includes its share of the bonds, so a formally empty shell has one too.", "What a shell has below the lowest energy that is counted, as in the 2s bands of N, O and F, is left out, so its count can be short.", "Energies are from the valence-band top, and states are counted down to −12 eV. A shell may have gaps between its marks, so its centre is a mean and needn't be a level. Weight in a distant band can pull a mark far out, and the centre too.", "In reality the 5f states of Am are much changed by spin–orbit coupling and by correlation, which are left out, so their figures are only a rough guide.", "The shares of the highest filled and the lowest empty state are means over any states that are degenerate with them. Those within 0.3 eV can differ, since a flatter band nearby can outweigh that state.", "The rest of the states lies in shells that aren't named, such as most elements' outer s, or in no orbital, as between the atoms. Most metals' empty p shells aren't projected on, so their neighbours' counts and shares take in part of that weight.", "The d shell of Am is wide enough to take in part of the neighbours' states, so its weight in the filled states can be too high.", "The remaining notes are on the crystal's structure and ground state.", "Nearly all the compounds of Am from which the hull is built are copies of like elements' compounds, so a missing competing phase is likelier than usual.", "A partly filled 5f shell has several states in r²SCAN, and a calculation can end in one that is up to 0.1 eV per atom above the lowest, with another gap and another ranking of the magnetic orders. In our tests against measurement, r²SCAN bound trivalent americium too weakly, by about 0.8 eV for each Am atom, and tetravalent by 0.4. So it can make americium divalent where it really isn't.", "r²SCAN puts the filled 5f levels of americium too high and the empty ones too low, so the real gap may be much wider than r²SCAN's, as it was by 1.5 to 2 eV in our tests of three dioxides.", "The ground state's two gaps alone don't show whether spin–orbit coupling has inverted the bands.", "With spin–orbit coupling a gap in r²SCAN is usually too narrow, unless the bands are inverted, so it needn't be nearer the real one than the gap without.", "r²SCAN can choose the wrong magnetic order, or give one to a crystal that really has none."], "caution": "The crystal's structure or ground state is in some doubt; see the notes after the results.", "values": {"filled_shells": {"Am 6d": {"electrons_per_atom": 1.2, "centre_eV": -3.54, "lower_mark_eV": -6.5, "upper_mark_eV": -1.4}, "Am 5f": {"electrons_per_atom": 5.8, "centre_eV": -1.23, "lower_mark_eV": -2.8, "upper_mark_eV": -0.2}, "B 2p": {"electrons_per_atom": 1.1, "centre_eV": -6.24, "lower_mark_eV": -8.6, "upper_mark_eV": -3.2}, "O 2p": {"electrons_per_atom": 4.8, "centre_eV": -3.69, "lower_mark_eV": -8.1, "upper_mark_eV": -0.9}}, "shares_within_0.3_eV_of_the_valence_band_top_percent": {"Am 5f": 63, "O 2p": 34, "Am 6d": 1, "B 2p": 1, "the rest": 2}, "shares_within_0.3_eV_of_the_conduction_band_bottom_percent": {"Am 5f": 71, "O 2p": 24, "Am 6d": 2, "the rest": 2}, "shares_of_the_highest_filled_state_percent": {"Am 5f": 52, "O 2p": 45, "Am 6d": 1, "the rest": 2}, "shares_of_the_lowest_empty_state_percent": {"Am 5f": 80, "O 2p": 15, "Am 6d": 2, "B 2p": 1, "the rest": 2}, "other_spins_edge_below_the_valence_band_top_eV": 0.35, "other_spins_edge_above_the_conduction_band_bottom_eV": 2.19, "top_and_bottom_have_opposite_spins": false}, "structure": {"cell": {"a": 15.791, "b": 4.232, "c": 7.263, "beta": 113.63}, "sites": [["Am", "4e", 0, 0.1501, 0.25], ["B", "8f", 0.1404, 0.3096, 0.9984], ["B", "8f", 0.1947, 0.2004, 0.7053], ["O", "8f", 0.0518, 0.2232, 1.0011], ["O", "8f", 0.1317, 0.1959, 0.8039], ["O", "8f", 0.1538, 0.3542, 0.5138], ["O", "8f", 0.2167, 0.1409, 0.1691]], "relaxed_in": "r²SCAN", "starting_structure": "a guess, made by putting other elements into another crystal's structure, with its cell estimated from like compounds, by learned potentials and a fit to DFT's volumes"}, "ground_state": {"method": "r²SCAN", "program": "our DFT code", "energy_above_hull_meV_per_atom": 16, "magnetic_order": "ferromagnetic", "kind_of_order_is_decided_in_this_method": false}, "notes_on_the_results": {"notes": ["The remaining notes are on the crystal's structure and ground state.", "The ground state's moments on americium are the spins alone, without the orbital moments that spin–orbit coupling brings. The real moments on americium, and their order, may be quite different, or they may vanish.", "The magnetic order is undecided, since the lowest states are too close to rank with confidence.", "The gap depends on the order: in r²SCAN and on the same k-points, another state, with opposed spins and no net moment, has a gap that is 0.06 eV wider."]}, "run_times": {"this_property": ["Our DFT code, r²SCAN single point with density of states (26 atoms, 245 k-points, 1,764-point k-mesh for the density of states, spin-polarised): 3.2 min on 16 vCPUs (Intel Xeon)."]}}